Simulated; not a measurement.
{"material": "amorphous SiO₂/largely crystalline HfO₂ with an oxide layer of 50% Ce and 50% W", "family": "dipole layers between amorphous silica and largely crystalline hafnia", "design": {"dopant": "Ce", "codopant": "W", "share": 50}, "added_cations_1e14_per_cm2": {"Ce": 3.63, "W": 3.63}, "method": "Learned potentials made this structure. NEP89 quenched the two films, and PET-MAD relaxed them, and then, with every mass set to 25 u, melted the middle of the stack at 5000 K, held it at 3200 K for 4.5 ps, cooled it to 1400 K in 9 ps and then to 100 K, and relaxed it. r²SCAN at 500 eV (PAW, Γ point, dipole correction) then relaxed it for up to 12 steps, towards 0.12 eV/Å. Atoms tagged 0 stayed where the potentials put them, and those tagged 2 moved as one body. The undoped stacks' and crystalline oxides' values were calculated beforehand in the DFT code, with the same PAW files. A threshold shift is the vacuum step of a blank, which is the same stack with a layer of HfO₂, less this stack's.", "check_against_measurements": "This method missed its check: for six elements, differences between mean shifts were 0.32 V off, where 0.25 was allowed and predicting no change gives 0.44. That supports a large change's direction, and not its size. The other quantities are unchecked. No measured shift was compared for Ce. No measured shift was compared for W.", "limits": "There is no silicon channel, gate metal or fixed charge, and the layer was put at the interface by hand. The potentials have no explicit long-range electrostatics. PET-MAD's energies favour large dipoles more than r²SCAN's do, so it probably exaggerates differences between layers. The slab's free faces can set its gap. The melt's height is fixed by an assumed volume for each oxide, which the added thickness mostly repeats.", "note": "This is one small glass. Its step scatters from glass to glass by 0.6 to 1.2 V, depending on the layer, so only the mean of many is a prediction. A state's shares are as the DFT code divides it among the atoms, and another division would give other shares.", "zero_of_the_shifts": "The blank only adds HfO₂ to HfO₂, which should shift nothing, yet its vacuum step lies 0.26 ± 0.05 V from that of the stack with no layer, for an unknown cause. So the zero of these shifts is unsure by about that much, and those from the blank were mostly more negative than the measured ones.", "threshold_shift_of_all_cells_V": {"mean": -0.465, "standard_error": 0.059, "cells": 124, "mean_from_the_stack_with_no_layer": -0.196}, "r2SCAN": {"vacuum_step_hafnia_less_silica_eV": -0.729, "slab_gap_eV": 1.178, "highest_filled_state_shares": {"Si": 0.0, "O": 0.95, "Hf": 0.04, "W": 0.0, "Ce": 0.0}, "lowest_empty_state_shares": {"Si": 0.0, "O": 0.04, "Hf": 0.0, "W": 0.0, "Ce": 0.96}, "threshold_shift_V": -0.664, "largest_force_left_eV_per_angstrom": 0.944, "dopants": {"Ce": {"effective_coordination_number": 4.16, "oxygen_bond_angstrom": 2.181, "share_of_its_oxygens_on_Si": 0.28, "share_of_its_oxygens_on_Hf": 0.33}, "W": {"effective_coordination_number": 4.62, "oxygen_bond_angstrom": 1.84, "share_of_its_oxygens_on_Si": 0.1, "share_of_its_oxygens_on_Hf": 0.6}}, "Si_O_Si_bridges": 45, "oxygens_on_one_Si": 6, "O_O_bonds": 0}, "structure_from_the_learned_potentials": {"cell_angstrom": [10.5, 10.5, 30.0], "elements": "Si O O O O O O O O O Si Si O Si O O O O O Si O O Si Si Si O O Si O O O O O Si Si Si Si O O O Si O Si O O Si O Si O O O O O O O Si Si O O Si O Si Si O O Si O O O O O Si Hf Hf O Hf Hf O O O Hf O Hf O O O O O O O O O O O Hf Hf O O O O O O O O O O O Hf O O O Hf O Hf Hf O Hf O O Hf O Hf Hf O O Hf O O Hf O O Hf Hf O Hf O O O Hf O Hf O O Hf O O O W O O Ce O Ce O W O O O O O W O O O O O Ce O W O O Ce", "tags": "0100100000001111101000011001101000111101010101101010101100100110000111101112121222122222222111221122211212211212121112121222111221112121111212211111111111111111111111111111", "positions_angstrom": [[1.001, 0.464, 6.191], [0.549, 9.616, 10.336], [0.733, 9.462, 5.564], [10.414, 1.648, 5.849], [2.652, 9.268, 11.877], [9.079, 9.995, 8.528], [3.467, 5.588, 7.403], [7.79, 6.24, 5.203], [2.524, 7.428, 5.578], [0.857, 7.606, 7.516], [3.625, 1.691, 6.654], [9.263, 5.832, 5.785], [0.357, 3.662, 11.139], [4.184, 9.751, 11.702], [6.439, 1.941, 12.36], [7.745, 4.24, 12.171], [5.698, 7.248, 17.124], [1.061, 4.887, 7.752], [0.334, 9.305, 13.152], [0.24, 6.236, 8.145], [2.949, 3.075, 7.141], [9.174, 3.035, 7.882], [0.988, 7.881, 5.913], [6.553, 5.678, 10.26], [4.287, 3.468, 10.418], [4.939, 6.402, 5.254], [7.831, 2.153, 5.825], [0.046, 2.085, 11.282], [0.184, 6.114, 9.769], [4.55, 7.909, 7.335], [4.947, 2.164, 9.768], [6.599, 3.22, 7.882], [0.977, 0.293, 7.797], [2.572, 4.368, 8.015], [7.755, 2.698, 11.788], [0.015, 0.061, 9.101], [0.503, 5.326, 11.202], [7.401, 9.122, 10.421], [10.41, 6.859, 5.193], [5.271, 8.575, 12.027], [3.802, 6.824, 6.37], [7.782, 2.469, 10.164], [9.294, 2.764, 6.259], [7.733, 4.922, 9.456], [5.089, 1.95, 5.987], [6.857, 8.28, 11.705], [3.022, 4.0, 9.542], [7.906, 3.385, 8.86], [3.994, 3.09, 11.984], [3.947, 0.714, 7.888], [4.332, 0.527, 12.665], [9.305, 6.053, 7.41], [10.356, 1.52, 9.778], [6.349, 5.993, 7.365], [2.037, 5.643, 11.632], [4.9, 2.013, 12.911], [7.565, 9.588, 8.858], [6.233, 4.165, 5.428], [9.952, 5.853, 12.304], [6.339, 5.727, 5.758], [6.504, 0.295, 8.633], [4.997, 0.695, 9.099], [1.144, 9.901, 11.868], [2.498, 0.951, 5.743], [7.126, 8.416, 7.84], [6.422, 2.822, 6.295], [9.533, 4.225, 5.533], [7.124, 6.65, 11.45], [5.713, 6.921, 9.577], [5.342, 4.676, 10.628], [4.454, 10.117, 10.153], [5.906, 7.376, 8.07], [2.136, 1.92, 20.864], [9.621, 10.192, 17.658], [2.043, 3.81, 16.82], [8.93, 7.08, 24.378], [5.464, 0.248, 20.674], [1.926, 8.335, 22.794], [7.152, 9.695, 21.2], [1.929, 0.36, 22.989], [3.678, 9.747, 23.278], [5.428, 8.335, 22.796], [8.858, 1.842, 20.756], [0.182, 5.931, 24.802], [3.678, 3.124, 24.749], [8.929, 5.608, 22.992], [0.179, 8.37, 24.751], [5.427, 3.084, 22.792], [7.175, 3.123, 24.748], [7.178, 8.373, 24.753], [3.68, 0.684, 24.802], [3.346, 8.914, 18.071], [3.629, 4.545, 21.163], [5.345, 4.408, 18.839], [3.679, 4.495, 23.278], [0.179, 9.745, 23.28], [8.91, 0.295, 19.488], [5.027, 7.417, 19.816], [0.179, 3.122, 24.747], [7.178, 0.683, 24.807], [1.929, 3.085, 22.793], [9.708, 3.928, 16.522], [8.608, 1.242, 16.501], [3.679, 5.933, 24.805], [3.686, 9.741, 21.136], [8.928, 8.335, 22.796], [5.431, 0.359, 22.988], [2.212, 0.18, 17.365], [0.81, 9.388, 18.367], [5.428, 5.609, 22.989], [1.785, 9.635, 15.653], [7.178, 9.746, 23.282], [5.807, 9.935, 18.806], [1.93, 7.08, 24.376], [5.431, 3.569, 20.587], [0.249, 1.575, 21.207], [8.838, 8.844, 20.454], [8.928, 0.359, 22.993], [7.691, 5.439, 15.686], [5.429, 1.83, 24.376], [8.864, 6.941, 20.52], [8.928, 1.831, 24.378], [5.428, 7.08, 24.378], [7.177, 5.934, 24.802], [4.226, 1.89, 20.695], [6.178, 5.191, 17.232], [0.188, 9.36, 21.111], [0.179, 0.683, 24.803], [1.93, 1.832, 24.376], [2.34, 0.557, 19.408], [0.128, 4.735, 21.228], [1.924, 9.064, 20.163], [7.177, 4.496, 23.277], [8.765, 8.453, 18.341], [0.18, 4.496, 23.277], [0.949, 7.293, 16.554], [6.74, 1.849, 20.57], [0.172, 5.324, 18.711], [8.89, 5.103, 20.083], [1.931, 5.61, 22.986], [0.502, 3.366, 18.029], [3.675, 8.374, 24.748], [8.928, 3.084, 22.794], [1.849, 5.296, 20.441], [6.812, 0.01, 14.631], [1.873, 3.388, 19.557], [9.146, 1.846, 12.16], [3.391, 3.316, 15.668], [5.404, 5.865, 13.517], [4.7, 2.5, 14.418], [9.399, 6.572, 17.022], [0.559, 1.36, 17.454], [8.526, 10.389, 14.09], [1.124, 1.068, 11.985], [8.236, 2.934, 16.051], [4.494, 4.668, 16.083], [7.798, 8.424, 12.995], [7.9, 5.532, 18.321], [2.098, 7.133, 19.96], [6.656, 3.192, 16.823], [0.859, 8.173, 14.979], [9.278, 3.091, 19.308], [3.325, 1.605, 16.473], [8.16, 2.81, 14.334], [9.758, 7.043, 14.76], [2.497, 3.912, 14.251], [3.576, 5.677, 13.1], [9.667, 9.362, 15.779], [5.025, 8.345, 18.389], [2.133, 7.305, 14.118], [7.25, 4.413, 21.11], [8.197, 5.935, 13.481]]}, "structure_after_r2SCAN": {"cell_angstrom": [10.5, 10.5, 30.0], "elements": "Si O O O O O O O O O Si Si O Si O O O O O Si O O Si Si Si O O Si O O O O O Si Si Si Si O O O Si O Si O O Si O Si O O O O O O O Si Si O O Si O Si Si O O Si O O O O O Si Hf Hf O Hf Hf O O O Hf O Hf O O O O O O O O O O O Hf Hf O O O O O O O O O O O Hf O O O Hf O Hf Hf O Hf O O Hf O Hf Hf O O Hf O O Hf O O Hf Hf O Hf O O O Hf O Hf O O Hf O O O W O O Ce O Ce O W O O O O O W O O O O O Ce O W O O Ce", "tags": "0100100000001111101000011001101000111101010101101010101100100110000111101112121222122222222111221122211212211212121112121222111221112121111212211111111111111111111111111111", "positions_angstrom": [[1.001, 0.464, 6.191], [0.53, 9.652, 10.328], [0.733, 9.462, 5.564], [10.414, 1.648, 5.849], [2.68, 9.345, 11.804], [9.079, 9.995, 8.528], [3.467, 5.588, 7.403], [7.79, 6.24, 5.203], [2.524, 7.428, 5.578], [0.857, 7.606, 7.516], [3.625, 1.691, 6.654], [9.263, 5.832, 5.785], [0.486, 3.737, 11.11], [4.216, 9.798, 11.709], [6.555, 1.783, 12.213], [7.841, 4.179, 12.393], [6.598, 7.351, 16.707], [1.061, 4.887, 7.752], [0.366, 9.398, 13.098], [0.24, 6.236, 8.145], [2.949, 3.075, 7.141], [9.174, 3.035, 7.882], [0.988, 7.881, 5.913], [6.537, 5.686, 10.266], [4.308, 3.464, 10.4], [4.939, 6.402, 5.254], [7.831, 2.153, 5.825], [0.151, 2.16, 11.254], [0.167, 6.15, 9.758], [4.55, 7.909, 7.335], [5.045, 2.318, 9.564], [6.599, 3.22, 7.882], [0.977, 0.293, 7.797], [2.572, 4.368, 8.015], [7.884, 2.676, 11.84], [0.009, 0.1, 9.098], [0.62, 5.399, 11.179], [7.395, 9.123, 10.417], [10.41, 6.859, 5.193], [5.215, 8.496, 11.894], [3.802, 6.824, 6.37], [7.861, 2.524, 10.195], [9.294, 2.764, 6.259], [7.701, 4.92, 9.47], [5.089, 1.95, 5.987], [6.855, 8.273, 11.685], [3.055, 4.039, 9.538], [7.906, 3.385, 8.86], [4.018, 2.757, 11.821], [3.947, 0.714, 7.888], [4.541, 0.38, 12.846], [9.305, 6.053, 7.41], [10.407, 1.572, 9.755], [6.349, 5.993, 7.365], [2.156, 5.794, 11.477], [5.042, 1.929, 12.798], [7.565, 9.588, 8.858], [6.233, 4.165, 5.428], [10.081, 5.936, 12.309], [6.339, 5.727, 5.758], [6.504, 0.295, 8.633], [5.029, 0.795, 9.07], [1.172, 9.991, 11.815], [2.498, 0.951, 5.743], [7.126, 8.416, 7.84], [6.422, 2.822, 6.295], [9.533, 4.225, 5.533], [7.188, 6.662, 11.412], [5.66, 6.896, 9.572], [5.339, 4.696, 10.775], [4.507, 10.33, 10.232], [5.906, 7.376, 8.07], [2.819, 2.182, 20.493], [10.154, 10.582, 17.64], [2.359, 4.126, 16.336], [9.6, 7.261, 24.145], [6.124, 0.383, 20.35], [2.596, 8.515, 22.561], [7.739, 9.783, 20.976], [2.599, 0.54, 22.756], [4.349, 9.927, 23.045], [6.098, 8.515, 22.563], [9.533, 2.159, 20.64], [0.852, 6.111, 24.569], [4.348, 3.304, 24.516], [9.599, 5.788, 22.759], [0.849, 8.551, 24.518], [6.097, 3.264, 22.56], [7.845, 3.303, 24.515], [7.848, 8.553, 24.52], [4.35, 0.864, 24.569], [4.174, 9.216, 17.249], [4.19, 4.596, 20.92], [5.907, 4.873, 18.853], [4.349, 4.676, 23.044], [0.849, 9.926, 23.047], [9.625, 0.501, 19.543], [5.586, 7.947, 19.142], [0.849, 3.302, 24.514], [7.848, 0.864, 24.574], [2.599, 3.266, 22.56], [10.04, 3.592, 16.148], [8.827, 1.255, 16.636], [4.35, 6.113, 24.572], [4.344, 9.937, 20.883], [9.598, 8.515, 22.563], [6.101, 0.539, 22.755], [2.747, 0.327, 17.041], [1.366, 9.472, 18.183], [6.098, 5.79, 22.756], [2.001, 9.899, 15.351], [7.848, 9.926, 23.049], [6.499, 10.377, 18.414], [2.6, 7.26, 24.143], [6.11, 3.701, 20.402], [0.963, 1.829, 20.956], [9.507, 9.07, 20.366], [9.598, 0.539, 22.76], [7.871, 4.752, 15.307], [6.099, 2.011, 24.143], [9.884, 7.193, 19.896], [9.599, 2.011, 24.144], [6.098, 7.261, 24.145], [7.847, 6.114, 24.569], [4.899, 2.044, 20.347], [6.76, 5.316, 17.177], [0.9, 9.547, 20.941], [0.849, 0.863, 24.57], [2.6, 2.012, 24.143], [2.976, 0.684, 19.101], [0.812, 4.945, 20.969], [2.57, 9.239, 19.945], [7.847, 4.676, 23.044], [9.032, 8.908, 18.302], [0.85, 4.676, 23.044], [1.453, 7.51, 16.321], [7.422, 2.003, 20.429], [0.784, 5.498, 18.392], [9.555, 5.282, 19.858], [2.602, 5.79, 22.753], [0.961, 3.578, 17.636], [4.345, 8.554, 24.515], [9.598, 3.265, 22.561], [2.513, 5.46, 20.068], [6.794, -0.816, 15.864], [2.47, 3.583, 19.133], [9.306, 1.923, 12.161], [3.838, 3.614, 15.39], [5.6, 6.121, 13.55], [5.022, 2.586, 14.236], [10.1, 7.262, 17.364], [1.064, 1.524, 17.299], [8.172, 10.235, 14.715], [1.257, 1.137, 11.91], [8.369, 2.923, 15.926], [5.016, 4.69, 16.163], [7.654, 8.531, 13.04], [8.565, 5.716, 18.066], [2.81, 7.314, 19.611], [7.134, 3.202, 17.203], [1.048, 8.425, 14.762], [9.889, 3.331, 19.108], [3.633, 1.9, 16.227], [7.925, 2.068, 14.418], [9.88, 7.307, 14.866], [3.243, 4.483, 13.94], [3.886, 6.284, 12.736], [9.995, 9.49, 15.909], [5.872, 8.79, 17.675], [2.266, 7.547, 13.844], [7.966, 4.577, 20.899], [8.352, 6.039, 13.513]]}, "run_times": ["melt and quench of 2 cells with the learned potential PET-MAD, 64 runs (172 atoms): 3,196 to 5,453 s each on 4 vCPUs (AMD EPYC).", "r²SCAN relaxation, 128 runs (172 atoms): 432 to 8,788 s each on 16 vCPUs (AMD EPYC, Intel Xeon).", "HSE06 single point, 4 runs (172 atoms): 599 to 1,943 s each on 16 vCPUs (AMD EPYC, Intel Xeon)."]}